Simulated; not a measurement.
{"step": "SiHOCH3* → SiOCH3* + H*", "face": "NbSi₂(10-12)", "about": "Part of a network of reactions for the thermal atomic layer deposition of NbSi2 on itself. The slab was cut from the crystal at rev-vdW-DF2's lattice (a = 4.810, c = 6.607 Å), and is 7.6 Å thick, with its lowest 52% of atoms held and Si outermost. In rev-vdW-DF2 it had the lowest surface energy, by only 1 to 3%, of 24 endings of 6 low-index faces that aren't polar, each in its smallest cell, at chemical potentials midway between those of the film's equilibria with its two neighbouring solids. In rev-vdW-DF2's tests of this slab with Cl, CO and an adatom, a finer k-mesh than the energies' moved an energy of adsorption by up to 0.006 eV (0.5%), a wider cell (where the site was the same) by 0.01 eV (1.0%), and more held layers by 0.03 eV (2.5%), where the percentages are of those energies' mean size.", "method": "Plane-wave PAW DFT in our DFT code. rev-vdW-DF2 made the structures and vibrations, from starts that learned potentials proposed, and r²SCAN+rVV10, optB88-vdW and RPBE are single points on those structures. optB88-vdW is close kin to rev-vdW-DF2, so their agreement shows little, and RPBE has no dispersion, so it binds large fragments too weakly. A star marks what is adsorbed. Each fragment is alone in its cell on a clean face, where a film that grows is crowded and rough. Energies are electronic, with no zero-point energy unless they say so. The slab is Nb27Si60, with its lowest 45 atoms held, in a cell of 1.53 nm² by 25 Å, with a dipole correction. Its k-mesh is 2×2 shifted for structures and 3×3 shifted for energies, which are extrapolated from a Gaussian smearing of 0.2 eV. Each energy had a search for lower electronic states. rev-vdW-DF2's also tested for a magnet, and the other methods have spin only where it found one. Wavenumbers are with the slab held still, so by the reduced mass the stretch of a bond to one of its atoms is too low, by up to about half where that atom is much the lighter. Reactants and products are each at their lowest found, and apart, from runs that aren't among those timed here. Atoms count as bonded within 1.22 times the sum of their covalent radii plus 0.1 Å, and hollows of different stacking aren't told apart.", "search": "The learned potential PET-MAD began 18 scans and 40 guesses with the bonds half made, and refined the lowest, which it also tried at 24 other places. Another learned potential climbed from 32 copies of the lowest tops. DFT tried 4 of the lowest paths, and a lower one may exist. Moves between sites and conformers are taken to be faster than the step. One calculator jumped between all these structures, which is the likely cause of any warning on its trajectory's energy.", "known_errors": ["Against 15 barriers of small molecules on Ru, Rh, Ir and NiAl, derived from measurements (three are those of functionals that match molecular beams, one of them RPBE), the mean absolute error was 0.41 eV (46% of the mean size) in rev-vdW-DF2, 0.50 (55%) in r²SCAN+rVV10, 0.35 (39%) in optB88-vdW and 0.16 (18%) in RPBE. On average rev-vdW-DF2 put the 7 from the gas 0.56 eV (77%) too low, the 5 splittings on the surface 0.29 eV (31%) too low and the 3 recombinations 0.28 eV (22%) too high. In rev-vdW-DF2, 29 differences between them of over 0.2 eV (0.87 on average) were 58% off, and 86% had the right sign. So rev-vdW-DF2 missed our pass mark (0.2 eV and 25%, with differences under 50% off and 85% right in sign). RPBE met it. Trends between faces are barely tested. No measured case had a halogen, a precursor or a large ligand, or was on Mo or a silicide.", "A random 162 steps were searched again on PET-MAD alone, about three times as hard and from another seed. In rev-vdW-DF2 its top was over 0.1 eV lower (about 14% of a typical barrier) in 24, and that much higher in 11. Only 10 of the lower ones were converged saddles that lead to the products, and those were at most 0.5 eV lower.", "As a test of the program alone, VASP made r²SCAN+rVV10 single points on the same structures for 1099 steps of smaller fragments without spin. Its barriers differed from our DFT code's by a mean 0.004 eV (0.6% of their mean size), and by at most 0.03."], "outcome": "The top is a saddle that was converged on DFT's forces, with a negative curvature along its mode. DFT relaxations from its two sides gave the structures before and after it. Those could stop at 0.05 eV/Å, so either may be a shelf and no true minimum.", "top_above_the_reactants_eV": {"rev-vdW-DF2": 0.09, "r²SCAN+rVV10": 0.06, "optB88-vdW": 0.19, "RPBE": 0.01, "range": "0.18 eV, of values near zero (0.13 eV without RPBE)"}, "reaction_energy_eV": {"rev-vdW-DF2": -0.35, "r²SCAN+rVV10": -0.43, "optB88-vdW": -0.25, "RPBE": -0.48, "range": "0.23 eV, 61% of their mean size (0.18 eV without RPBE)", "signs": "agree"}, "rates": {"about": "By transition-state theory, at kT/h over the highest in free energy of the top and the two sides, with no tunnelling, diffusion or count of equivalent paths. Where two fragments meet, a constant is per site, and is to be multiplied by both coverages. The adsorbate's atoms vibrate harmonically on a rigid slab, with imaginary modes and those under 50 cm⁻¹ raised to that, which understates the entropy of what is loosely bound.", "°C": [200, 300, 400], "forward": {"rev-vdW-DF2_zero_point_change_to_the_top_eV": -0.06, "rev-vdW-DF2_prefactor_over_the_top_at_300_°C_per_s": "1.2e+13", "log10_rate_constant_per_s": {"rev-vdW-DF2": [12.8, 12.9, 12.9], "r²SCAN+rVV10": [13.0, 13.1, 13.1], "optB88-vdW": [11.6, 11.9, 12.2], "RPBE": [13.0, 13.1, 13.1], "range": [1.4, 1.2, 0.9], "range_without_RPBE": [1.4, 1.2, 0.9]}}, "backward": {"rev-vdW-DF2_zero_point_change_to_the_top_eV": -0.05, "rev-vdW-DF2_prefactor_over_the_top_at_300_°C_per_s": "7.0e+12", "log10_rate_constant_per_s": {"rev-vdW-DF2": [8.7, 9.4, 10.0], "r²SCAN+rVV10": [8.0, 8.9, 9.5], "optB88-vdW": [8.6, 9.4, 9.9], "RPBE": [7.5, 8.5, 9.2], "range": [1.2, 0.9, 0.8], "range_without_RPBE": [0.7, 0.5, 0.5]}}}, "in_rev-vdW-DF2": {"apart": {"SiHOCH3*": "Si to 2 Nb and 1 Si; H to 1 Nb", "SiOCH3*": "Si to 2 Nb and 2 Si", "H*": "H to 1 Nb and 1 Si"}, "along_the_path": {"before": {"eV_against_the_top_on_the_structures_mesh": -0.02, "parting_Si6–H7_Å": 1.75, "bonded": "Si to 2 Nb and 3 Si; H to 1 Nb"}, "top": {"eV_against_the_top_on_the_structures_mesh": 0.0, "parting_Si6–H7_Å": 1.96, "bonded": "Si to 2 Nb and 3 Si; H to 1 Nb"}, "after": {"eV_against_the_top_on_the_structures_mesh": -0.15, "parting_Si6–H7_Å": 2.72, "bonded": "Si to 2 Nb and 2 Si; H to 1 Nb and 1 Si"}}, "at_the_top": {"bonds_to_the_slab_Å": {"Si6–Nb(s)": [2.54, 2.59], "Si6–Si(s)": [2.6, 2.61, 2.92], "H7–Nb(s)": [1.9]}, "own_bonds_Å": {"C1–H2": 1.1, "C1–H3": 1.1, "C1–H4": 1.1, "C1–O5": 1.44, "O5–Si6": 1.64}, "bader_charge_e": -0.35, "bader_charges_e": {"C1": 0.49, "H2": 0.03, "H3": 0.01, "H4": 0.02, "O5": -1.34, "Si6": 0.86, "H7": -0.42}, "work_function_eV": {"clean": 4.98, "with_it": 4.67}, "d_band_centre_of_the_bonded_atoms_when_clean_eV": 0.6, "largest_move_of_a_slab_atom_Å": 0.14, "wavenumbers_cm-1": "315i 38 76 81 99 175 186 248 351 694 756 1049 1133 1155 1395 1427 1438 1445 2922 2987 3032", "structure_Å": "C1 0.00 0.00 3.05; H2 -0.30 0.45 4.01; H3 1.04 0.29 2.82; H4 -0.06 -1.10 3.13; O5 -0.91 0.48 2.05; Si6 -0.66 0.32 0.43; H7 0.01 -1.52 0.56; Nb(s) -2.33 0.06 -1.53; Nb(s) 0.71 -1.11 -1.15; Si(s) -1.45 2.56 -0.64; Si(s) 1.55 1.38 -0.41; Si(s) -1.79 -2.24 -0.35"}}, "doubts": ["Some of these results are doubtful; see the notes after them."], "notes_on_the_results": {"doubts": ["SiHOCH3* moves an atom of the slab by 1.12 Å, so it doesn't simply lie on the face as that was cut."]}, "run_times": ["a search for a fragment's poses with the learned potential PET-MAD (94 atoms): 611 s on 16 vCPUs (AMD EPYC).", "a search for a step's saddles with the learned potential PET-MAD (94 atoms): 571 s on 16 vCPUs (AMD EPYC).", "rev-vdW-DF2 search for a saddle and its ends in our DFT code, with the learned potential PET-MAD choosing the steps, 2 runs (94 atoms): 649 to 2,980 s each on 16 vCPUs (Intel Xeon).", "rev-vdW-DF2 relaxation of a slab in our DFT code (87 atoms): 33 s on 16 vCPUs (AMD EPYC).", "rev-vdW-DF2 single point on a slab in our DFT code, with a search for lower electronic states, 3 runs (87 to 94 atoms): 16 to 189 s each on 16 vCPUs (AMD EPYC).", "r²SCAN+rVV10 single point on a slab in our DFT code, with a search for lower electronic states, 2 runs (87 to 94 atoms): 89 to 141 s each on 16 vCPUs (AMD EPYC).", "optB88-vdW single point on a slab in our DFT code, with a search for lower electronic states, 2 runs (87 to 94 atoms): 48 to 54 s each on 16 vCPUs (AMD EPYC).", "RPBE single point on a slab in our DFT code, with a search for lower electronic states, 2 runs (87 to 94 atoms): 24 to 123 s each on 16 vCPUs (AMD EPYC, Intel Xeon).", "searches for saddles and their ends with a learned potential, and not DFT (94 atoms): 11 s on one shared H100.", "rev-vdW-DF2 force constants of an adsorbate by finite differences in our DFT code, 2 runs (94 atoms): 280 to 366 s each on 16 vCPUs (AMD EPYC)."]}